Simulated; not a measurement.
{"film": "amorphous In–Ga oxide (In:Ga = 1:5)", "defect": "one added H", "method": "Plane-wave PAW DFT in VASP 6.6.1, with the potentials In_d, Ga_d_GW, Zn, O and H, at 450 eV, in a periodic amorphous cell of about 72 metal atoms, made self-consistent at the one k-point (¼, ¼, ¼). Each run begins with a rough one in PBEsol, which in a charged cell gives a BRMIX warning, as it starts from neutral atoms. Every run is a single point at a structure that r²SCAN relaxed in our DFT code, in a cell that a learned potential had quenched. A defect's structure is a minimum from a search about one site. It needn't be the lowest there, nor its charge the stable one. The cell has one defect for about 100 O, and a uniform background cancels any charge. Its O are matched to the perfect film's by the least movement, which also names any vacant site, and a distance from the defect is from the nearest of that site and its H. r²SCAN and LAK are meta-GGAs, and HSE06 is a screened hybrid. A quadrupole coupling, as NMR sees it, is C_Q = eQV_zz/h, where V_zz is the largest principal value in size of the electric field gradient at the nucleus, with the atoms at rest and no spin. η is that tensor's asymmetry, from 0 to 1, and near 1 the sign of C_Q means little. Q is 2.85783 for ²H, −25.58 for ¹⁷O, 772 for ¹¹⁵In, 107 for ⁷¹Ga and 122 for ⁶⁷Zn, in mb (Pyykkö, Mol. Phys. 116, 1328, 2018), the last good to 8%. The cores are frozen, so their polarisation is left out. The atoms described are any H, any hydroxyl's O, the nearest metal to any H on metal and, where electrons are trapped, the nearby metal or pair of metals whose spheres gain most s electrons in r²SCAN. Beside an H, those must also match the metals that hold the electrons in our DFT code. If that leaves no O or no metal, the most changed one is added, which is that within 4 Å whose 1s level the defect moves most, up or down. In, Ga and Zn count as bonded to O within 2.65, 2.35 and 2.5 Å, and to H within 2.45, 2.2 and 2.25, and H to O within 1.3.", "film's_making": "The film is modelled by 8 cubic, periodic and stoichiometric cells of 180 atoms, with no surface and no hydrogen of their own. A learned potential cooled each from a melt, at 10 K/ps from 1,900 to 700 K, at no pressure. r²SCAN relaxed the cells to zero pressure, though a cube keeps a shear stress of about 1 GPa, and aged them: it put a vacancy (neutral, and +2) or a proton at each O, or a hydride beside each metal atom, relaxed, undid that and relaxed again, and kept any form that was over 0.04 eV lower with no O–O or metal–metal bond. A wider search can still find lower ones. A sputtered or ALD film isn't made so, and its structure may differ.", "known_errors": "Against PySCF's r²SCAN with all electrons in 11 small molecules, the gradients at In, Ga and Zn were on average 10 to 12% too small with the usual potentials, and 2 to 4% with semicore ones, which free the next s and p shells. With either they were about 4% too small at O, and 3% too large at H. In four cells of amorphous InGaZnO₄, semicore potentials raised In's by 10%, Ga's by 9% and Zn's by 4%. No value here is corrected for that. In five defects' cells with the usual potentials, a cutoff of 600 eV or four k-points moved an element's in r²SCAN by under 1% on average. No larger cell was tried, and no second code has repeated a film.", "lab_check": "Against seven measured couplings of Zn, Ga and O in crystalline oxides and hydroxides, r²SCAN's median miss was 20%, which misses our bar of 15%, LAK's 20% and HSE06's 18%. r²SCAN's were 20 to 26% too small at three Ga, 43% at the one Zn, and up to 17% too large at three O. With semicore potentials, which we tried afterwards, its median miss was 18%. We found none at In or H, or in a film.", "series": "Quadrupole couplings: added H atoms in amorphous In–Ga oxide (In:Ga = 1:5)", "cell": {"name": "cell 2, site 177", "atoms_with_no_defect": "In12 Ga60 O108", "side_Å": 12.98, "film's_density_g/cm³": 5.5}, "charge": "+1", "hydrogen_is": "a hydroxyl", "atoms_within_4_Å_of_the_defect_or_described_below,_by_their_numbers_in_this_cell,_xyz_in_Å": "H 180: 0.00 0.00 0.00; O 136: 0.47 -0.42 0.76; O 96: -1.47 0.14 -1.00; Ga 13: 0.53 -2.21 0.27; O 114: -0.42 2.09 1.05; Ga 65: 0.66 0.98 2.12; Ga 51: -1.63 1.88 -0.35; O 104: 1.48 0.77 -2.14; Ga 71: -2.27 -1.61 -0.48; O 108: 1.28 -2.49 -1.34; O 85: -1.14 -2.93 0.36; O 164: -2.92 -1.03 1.23; Ga 35: -1.88 -0.16 -2.82; O 177: 2.50 1.07 2.15; O 163: -1.68 -1.94 -2.34; O 127: -1.23 2.59 -2.00; O 139: 1.59 -2.91 1.62; In 10: 2.49 -1.19 -2.52; O 116: 0.35 -0.17 3.73; O 168: -3.32 1.80 0.47; Ga 48: 0.46 1.69 -3.39; Ga 59: 3.05 1.64 -1.77", "about_this_form": ["The film doesn't go back once this defect is undone, so its changes include a lasting rearrangement."], "nuclei": [{"nucleus": "²H of atom 180", "is": "a hydroxyl's H", "neighbours_(and_how_many_O_each_metal_has)": "nearest O at 0.982 and 1.78 Å; its O has Ga at 1.86 Å (4 O), Ga at 1.96 Å (5 O)", "C_Q_MHz": {"r²SCAN": 0.237, "LAK": 0.236, "HSE06": 0.238}, "η": {"r²SCAN": 0.16, "LAK": 0.17, "HSE06": 0.16}}, {"nucleus": "¹⁷O of atom 136", "is": "a hydroxyl's O", "neighbours_(and_how_many_O_each_metal_has)": "Ga at 1.86 Å (4 O), Ga at 1.96 Å (5 O); H at 0.982 Å", "from_the_defect_Å": 0.98, "in_the_perfect_film": "Ga at 1.85 Å (4 O), Ga at 1.92 Å (5 O), Ga at 1.94 Å (4 O)", "moved_from_there_Å": 1.03, "in_the_perfect_film_in_r²SCAN": {"C_Q_MHz": 6.7, "η": 0.28}, "C_Q_MHz": {"r²SCAN": 7.42, "LAK": 7.12, "HSE06": 7.62}, "η": {"r²SCAN": 0.31, "LAK": 0.42, "HSE06": 0.28}}, {"nucleus": "⁷¹Ga of atom 65", "is": "the most changed metal within 4 Å", "neighbours": "O at 1.84, 1.89, 1.96, 2.00 and 2.03 Å; nearest metal Ga at 3.07 Å", "from_the_defect_Å": 2.43, "in_the_perfect_film": "O at 1.84, 1.90, 1.92, 2.02 and 2.05 Å; nearest metal Ga at 3.07 Å", "moved_from_there_Å": 0.13, "in_the_perfect_film_in_r²SCAN": {"C_Q_MHz": 18.3, "η": 0.62}, "C_Q_MHz": {"r²SCAN": -17.9, "LAK": -18.2, "HSE06": -18.6}, "η": {"r²SCAN": 0.65, "LAK": 0.62, "HSE06": 0.64}}], "other_atoms_within_4_Å": {"columns": "the atom (and its neighbours), its distance from the defect in Å, C_Q in MHz in the perfect film in r²SCAN, the same here in r²SCAN, LAK and HSE06, and η here in r²SCAN", "rows": ["O 96 (Ga3) 1.78 4.99 4.29 4.03 4.45 0.19", "Ga 13 (4 O) 2.29 -21.5 13.8 13.9 14.3 0.77", "O 114 (Ga3) 2.38 5.10 4.96 4.50 5.25 0.64", "Ga 51 (4 O) 2.51 14.8 -14.1 -14.1 -14.7 0.90", "O 104 (InGa2) 2.71 4.70 4.67 4.37 4.82 0.34", "Ga 71 (6 O) 2.82 10.3 14.9 15.0 15.3 0.04", "O 108 (In2Ga) 3.10 4.91 3.74 3.47 3.94 0.74", "O 85 (Ga3) 3.16 5.62 5.86 5.55 6.02 0.60", "O 164 (Ga3) 3.33 4.97 5.25 4.88 5.45 0.58", "Ga 35 (4 O) 3.39 17.8 16.9 16.8 17.4 0.88", "O 177 (InGa2) 3.47 4.59 4.30 3.98 4.51 0.63", "O 163 (Ga3, was InGa3) 3.47 -2.19 2.13 -1.97 2.26 1.00", "O 127 (Ga2, was Ga3) 3.50 4.86 4.54 4.10 4.79 0.92", "O 139 (Ga3) 3.69 5.70 6.05 5.68 6.27 0.29", "In 10 (6 O) 3.74 98 108 107 111 0.90", "O 116 (Ga3) 3.75 5.67 6.12 5.77 6.31 0.29", "O 168 (Ga3) 3.80 4.70 4.59 4.28 4.80 0.23", "Ga 48 (4 O, was 5 O) 3.82 21.0 23.4 23.8 24.2 0.99", "Ga 59 (4 O) 3.89 12.5 10.4 10.4 10.8 0.81"]}, "run_times": ["r²SCAN ground state, with core levels and field gradients, in VASP, 2 runs (180 to 181 atoms): 491 to 622 s each on 16 vCPUs (AMD EPYC, Intel Xeon).", "LAK ground state, with core levels and field gradients, in VASP (181 atoms): 676 s on 16 vCPUs (AMD EPYC).", "HSE06 ground state, with core levels and field gradients, in VASP (181 atoms): 3,993 s on 16 vCPUs (AMD EPYC)."]}